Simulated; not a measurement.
{"property": "capture of carriers at a defect's level", "host": "zinc-blende GaAs", "formula": "GaAs", "space_group": "F-43m", "defect": "Os on a site of Ga", "symbol": "Os_Ga", "level": "(0/-1)", "series": ["Capture at the levels of Os_Ga in zinc-blende GaAs", "Capture at the (0/-1) level of Os_Ga in zinc-blende GaAs, alone and with a neighbouring defect", "Capture at the (0/-1) level of defects on a site of Ga in zinc-blende GaAs", "Capture at the (0/-1) level of Os on a cation's site, in several hosts"], "method": "Every value is calculated by DFT, and not measured, in our plane-wave PAW DFT code. Each is under its method's name: the screened hybrid HSE06; DD-r²SCAN, which is r²SCAN with a share of 1/ε∞ = 0.086 of unscreened exact exchange; the middle-range hybrid HISS; or plain r²SCAN, whose gap is too narrow. The cell has 216 sites, on r²SCAN's lattice, with one mean-value k-point and smooth cutoffs centred on 330 eV (HSE06 and HISS) and 540 eV (DD-r²SCAN and r²SCAN). The defect's runs and the band edges take large frozen cores for As. Each charge's start came from a search of many sites, shapes and spins in r²SCAN and HSE06. HSE06 relaxed those starts. To find two states that a downhill path joins, one charge's structure is then given the other charge and relaxed. Each method relaxed both states at those spins, and followed each along the line through the minima, with closed shells kept unpolarised. Lower electronic states were searched for at both minima's structures, and not at the other points. The points take a looser SCF tolerance than the default, which moved a test's energy by under 0.2 meV. Where the carrier leaves its orbital on the defect, the difference of the two curves is extended as a straight line. Levels have Kumagai and Oba's correction (Phys. Rev. B 89, 195205), and count from that method's own band edges. The ions beyond the cell are added, as a second vibration that a point charge displaces, to the relaxation energies, Huang–Rhys factors, light, barriers and cross-sections. Cross-sections follow Alkauskas, Yan and Van de Walle (Phys. Rev. B 90, 075202), on each method's anharmonic curves. All take HSE06's electron–phonon coupling with the bands within 26 meV of the edge, uncorrected for the cell's charge, and a point charge's Sommerfeld factor at HSE06's harmonic mean mass. That analysis is by our own code. There is no spin–orbit coupling, dispersion term, vibrational entropy or narrowing of the gap by vibrations.", "lab_check": {"result": "This kind missed most of the marks that were set before it was compared with measurements. Only its levels passed. The figures are HSE06's, mostly for Si, Ge and GaN, and no gate oxide or silicon nitride was checked.", "levels": "Passed in HSE06 and DD-r²SCAN, and missed in the other two. 55 of 57 were found, and missed by 0.13 eV on average (10% of the gap), and by up to 0.67. DD-r²SCAN's missed by 0.13, HISS's by 0.18 and r²SCAN's by 0.28. Differences within a host missed by 0.14 eV, which is 90% of their mean size, though those over 0.2 eV had the right sign in 93% of pairs. The only three in oxides (Ga₂O₃ and ZnO) were all about 0.4 eV too shallow (34 to 71% of their depth). HSE06's gaps of GaN and AlN are 8% too narrow, and the other hybrids' 5 to 16% too wide. Oxides' gaps may be further off.", "relaxation_energies": "Missed. 20 were too large by 0.17 eV on average (53% of the measured mean), as an offset and not a factor, and the other hybrids' were larger still. In GaN about 0.07 eV of that comes from how the measured ones are defined. Changes within a host were good to 28%, and those over 0.1 eV had the right sign in 96% of pairs. Ten phonon energies were 37% too low, largely as they leave out the ions beyond the cell.", "light": "Missed. All 16 energies were too low, by 0.45 eV on average (17%; DD-r²SCAN's missed by 12% and HISS's by 11%) and by up to 1.3 in ZnO, though changes over 0.2 eV within a host all had the right sign. Ten widths in GaN were within 11% on average, but their order was unreliable.", "cross_sections": "Missed badly. 30 of 44 got a value. The 16 that release under three times their relaxation energy were off by a median factor of 10, and by up to 10⁵. The other 14 were off by a median factor of about 6,000, and by up to 10¹⁰ or more, nearly all too low, as were all 7 at attractive centres.", "barriers": "Missed. The cross-sections' own had a value for only 11, which missed by 0.02 eV on average, or as much as their size. Of the 16 classical barriers on the curves, 8 were under 0.1 eV, and the rest were 0.12 to 2.3 eV. So a high barrier or a small cross-section here doesn't show that the real capture is slow."}, "known_error": "A random sample, of 69 levels of 25 defects, was repeated in HSE06 in a cell about twice as large, at one k-point. In gaps over 2 eV the levels moved by 0.3% of the gap on average, the relaxation energies by 1.5% of their mean and the barriers by 5% of theirs. In narrower gaps those were 1.3%, 7% and 27%, the last mostly in a few cases. Cross-sections typically moved under twofold, but at worst by over 10⁵ (in Ge). By the later, fuller set of those repeats, about one in nine distances between the minima, and one in seven Huang–Rhys factors, moved by 10% or more. Searching 26 crossings in all coordinates changed their barriers by about 20% of their mean, and lowered 5 by over 0.1 eV. In a small cell, VASP's HSE06 repeated 172 sums of the two relaxation energies to 0.3% of their mean in the wider gaps, and to 0.5% in the narrower. In one more it ended in another electronic state, and was 55% higher. A barrier that rests on an extended curve is rough. Searching 47 defects again, with three times the random moves, found a state that was over 0.1 eV lower at 5 of their 154 stable charges (3%), all in oxides.", "definitions": "Q is the mass-weighted distance along the straight line from the higher charge's minimum (x = 0) to the lower's (x = 1). A charge's relaxation energy is its energy at the other's structure above its own minimum. Its phonon energy is from the cell's curvature along Q about that minimum, and its Huang–Rhys factor counts the phonons in its relaxation. A barrier on the curves is the least classical energy at which the two states meet, with the carrier at its band's edge. Tunnelling or a crossing off the line can make a real activation energy far lower, and a repulsive centre's field adds to it. Marcus's is (released − λ)²/4λ, for the mean relaxation energy λ, where the two are within twofold. A capture is inverted if it releases more than the final charge's relaxation energy. Light's energies are vertical ones, between the level and that band's edge. They're given where they lie in the gap and both charges keep the carrier on the defect, and don't show that it glows. A width is at half height, for a Gaussian. It takes one vibration along the line for all those in the cell, and so is narrower than they would give wherever soft and stiff ones both take part. A cross-section is for direct capture by many phonons alone, into one final structure, and is the coefficient over √(3kT/m), with the density-of-states mass. It leaves out capture through excited or hydrogen-like states, other vibrations, Auger capture and light, so a real one can be far larger. The carrier is taken to be in its band, though many oxides trap holes by themselves. A host's atom between the sites, with an empty site beside it, has sometimes just swung aside by about 1 Å, with its bonds whole. A small v is a vacancy.", "notes_with_values_in_HSE06_unless_they_name_another_method": ["Some of these results are doubtful; see the notes after them."], "band_gap_eV": {"HSE06": 1.35, "DD-r²SCAN": 1.35, "HISS": 1.72, "r²SCAN": 0.96}, "level_above_valence_band_eV": {"HSE06": 1.22, "DD-r²SCAN": 1.23, "HISS": 1.32, "r²SCAN": 1.06}, "distance_between_the_minima_u½Å": {"HSE06": 2.68, "DD-r²SCAN": 2.51, "HISS": 2.63, "r²SCAN": 2.45}, "longest_move_of_an_atom_Å": {"HSE06": 0.1, "DD-r²SCAN": 0.1, "HISS": 0.1, "r²SCAN": 0.09}, "part_of_each_relaxation_energy_from_ions_beyond_the_cell_eV": 0.01, "states": [{"charge": 0, "net_spin_μB": 1, "structure_in_HSE06": "One Os lies on a 4-fold site of Ga, with 4 As at 2.38 to 2.40 Å.", "relaxation_energy_eV": {"HSE06": 0.16, "DD-r²SCAN": 0.15, "HISS": 0.17, "r²SCAN": 0.14}, "phonon_energy_meV": {"HSE06": 13, "DD-r²SCAN": 13, "HISS": 14, "r²SCAN": 13}, "Huang_Rhys_factor": {"HSE06": 12.0, "DD-r²SCAN": 10.0, "HISS": 12.0, "r²SCAN": 9.7}}, {"charge": -1, "net_spin_μB": 2, "structure_in_HSE06": "One Os lies on a 4-fold site of Ga, with 4 As at 2.37 to 2.40 Å.", "relaxation_energy_eV": {"HSE06": 0.15, "DD-r²SCAN": 0.14, "HISS": 0.16, "r²SCAN": 0.13}, "phonon_energy_meV": {"HSE06": 13, "DD-r²SCAN": 13, "HISS": 14, "r²SCAN": 13}, "Huang_Rhys_factor": {"HSE06": 11.0, "DD-r²SCAN": 10.0, "HISS": 11.0, "r²SCAN": 9.4}}], "electron_capture": {"reaction": "Os_Ga(0) + e⁻ → Os_Ga(-1)", "centre": "neutral", "energy_released_eV": {"HSE06": 0.13, "DD-r²SCAN": 0.12, "HISS": 0.39, "r²SCAN": -0.11}, "barrier_rests_on_an_extended_curve_in": "HISS", "barrier_on_the_curves_eV": {"HSE06": 0.0, "DD-r²SCAN": 0.0, "HISS": 0.08, "r²SCAN": 0.11}, "Marcus's_barrier_eV": {"HSE06": 0.0, "DD-r²SCAN": 0.0, "HISS": 0.08, "r²SCAN": 0.11}, "emitted_light_eV": {"HISS": 0.23}, "its_width_at_0_K_eV": {"HISS": 0.12}, "absorbed_light_that_frees_the_carrier_eV": {"HSE06": 0.28, "DD-r²SCAN": 0.26, "HISS": 0.57}, "doubts_on_the_cross_section": "The coupling along the line is very weak, as it is where symmetry forbids it, so other vibrations, or a band just past the edge, may carry the capture.", "direct_multiphonon_cross_section_at_300_K_cm²": {"HSE06": 1.9e-19, "DD-r²SCAN": 1.6e-19, "HISS": 2.7e-20}, "its_range_among_the_hybrids_in_decades": 0.8, "in_HSE06": {"coupling_eV_per_u½Å": 0.0001, "coupling_taken_at": "Os_Ga(-1)", "Sommerfeld_factor_at_300_K": 1.0, "coefficient_at_300_K_cm³_per_s": 9e-12, "cross_section_cm²": {"150 K": 3.6e-19, "450 K": 1.3e-19}, "its_activation_energy_near_300_K_eV": -0.02}}, "hole_capture": {"reaction": "Os_Ga(-1) + h⁺ → Os_Ga(0)", "centre": "attractive", "energy_released_eV": {"HSE06": 1.22, "DD-r²SCAN": 1.23, "HISS": 1.32, "r²SCAN": 1.06}, "barrier_rests_on_an_extended_curve_in": "HSE06, DD-r²SCAN, HISS and r²SCAN", "barrier_on_the_curves_eV": {"HSE06": 1.84, "DD-r²SCAN": 2.05, "HISS": 1.99, "r²SCAN": 1.62}, "Marcus's_barrier_eV": {"HSE06": 1.88, "DD-r²SCAN": 2.03, "HISS": 1.99, "r²SCAN": 1.64}, "emitted_light_eV": {"HSE06": 1.07, "DD-r²SCAN": 1.08, "HISS": 1.15, "r²SCAN": 0.93}, "its_width_at_0_K_eV": {"HSE06": 0.12, "DD-r²SCAN": 0.11, "HISS": 0.12, "r²SCAN": 0.11}, "absorbed_light_that_frees_the_carrier_eV": {"HISS": 1.49}, "doubts_on_the_cross_section": "In HSE06 the capture releases over three times its relaxation energy, where one vibration gives far too little, and other routes usually take over. An attractive centre often captures much faster through its hydrogen-like states.", "direct_multiphonon_cross_section_at_300_K_cm²": {"HSE06": "under 1e-24", "DD-r²SCAN": "under 1e-24", "HISS": "under 1e-24", "r²SCAN": "under 1e-24"}, "in_HSE06": {"coupling_eV_per_u½Å": 0.008, "coupling_taken_at": "Os_Ga(0)", "Sommerfeld_factor_at_300_K": 4.5}}, "agreement_between_methods": {"the_level_lies": {"in the gap's upper half": "HSE06, DD-r²SCAN and HISS", "outside the gap": "r²SCAN"}, "the_lower_barrier_on_the_curves_is": {"the electron's": "HSE06, DD-r²SCAN, HISS and r²SCAN"}, "the_electron's_capture_is": {"not inverted": "HSE06, DD-r²SCAN and r²SCAN", "inverted": "HISS"}, "the_hole's_capture_is": {"inverted": "HSE06, DD-r²SCAN, HISS and r²SCAN"}, "range_of_λ_among_the_hybrids_as_percent_of_its_mean": 15}, "atoms_in_HSE06": {"orbital_that_takes_the_carrier": "By Löwdin's projections at x = 0.5 and one k-point, which can make like atoms differ, it has 38% on Os1 (mostly d), 12% on As3 (mostly p) and 12% on As1 (mostly p), and 6% on the half of the atoms that is furthest from the defect.", "bonds_and_near_distances_that_change_most_Å_from_0_to_-1": ["Ga2–As1 2.490 → 2.435", "As3–Ga4 2.490 → 2.435", "Ga1–As4 2.462 → 2.438", "Ga5–As3 2.462 → 2.439", "Ga3–As4 2.461 → 2.438", "Ga6–As1 2.462 → 2.439"], "columns": "atom | place at x = 0, in Å from the defect's middle | move to x = 1, in Å | moments at x = 0 and 1, in μB | Bader charges likewise", "nearest_atoms": ["Os1 | 0.00 0.00 0.00 | 0.01 -0.09 0.01 | 0.52 1.06 | -0.02 -0.06", "As1 | -1.26 -1.43 1.43 | -0.07 0.02 0.07 | 0.03 0.09 | -0.54 -0.61", "As2 | 1.42 1.26 1.42 | -0.03 0.00 -0.03 | 0.03 0.04 | -0.53 -0.51", "As3 | 1.43 -1.42 -1.26 | 0.07 0.02 -0.07 | 0.03 0.09 | -0.54 -0.61", "As4 | -1.38 1.39 -1.39 | 0.04 -0.02 0.05 | 0.08 0.09 | -0.67 -0.64", "Ga1 | -2.80 2.81 0.04 | 0.01 -0.02 -0.02 | 0.01 0.03 | 0.80 0.80", "Ga2 | -2.75 -0.04 2.86 | -0.05 -0.02 0.04 | 0.00 0.03 | 0.79 0.79", "Ga3 | 0.04 2.81 -2.81 | -0.02 -0.03 0.02 | 0.01 0.03 | 0.80 0.80", "Ga4 | 2.86 -0.04 -2.75 | 0.04 -0.02 -0.05 | 0.00 0.03 | 0.79 0.79", "Ga5 | 2.89 -2.89 0.07 | 0.00 0.02 -0.04 | 0.03 0.04 | 0.80 0.79", "Ga6 | 0.07 -2.89 2.89 | -0.04 0.02 0.00 | 0.03 0.04 | 0.79 0.79"]}, "curves_in_HSE06": {"columns": "x | Q in u½Å | the cell's energy in eV above its own minimum, of Os_Ga(0) | of Os_Ga(-1). Brackets mark a point that the curve leaves out, as one charge's electrons are changing their state there or before it, and a dash one that wasn't obtained.", "points": ["-4.34 | -11.64 | 2.582 | –", "-3.17 | -8.48 | 1.395 | –", "-2.06 | -5.53 | 0.598 | –", "-0.99 | -2.66 | 0.139 | (0.327)", "0.00 | 0.00 | 0.000 | 0.133", "0.25 | 0.67 | 0.009 | 0.075", "0.50 | 1.34 | 0.035 | 0.034", "0.75 | 2.01 | 0.080 | 0.008", "1.00 | 2.68 | 0.142 | 0.000", "2.02 | 5.40 | (0.375) | 0.145", "3.06 | 8.19 | – | 0.609", "4.09 | 10.97 | – | 1.405", "5.18 | 13.87 | – | 2.599"]}, "host_crystal": {"primitive_cell_Å": ["2.8340 -2.8341 0.0000", "-2.8340 0.0000 -2.8340", "2.8340 2.8341 0.0000"], "supercell_matrix": [[3, 6, 3], [3, 0, 3], [3, 0, -3]], "nearest_image_Å": 17, "means_over_directions_in_r²SCAN": {"optical_permittivity": 11.67, "static_permittivity": 13.6, "mean_longitudinal_optical_phonon_meV": 36}, "masses_of_one_band_and_valley_in_HSE06": {"electron": {"density_of_states": 0.061, "harmonic_mean": 0.061}, "hole": {"density_of_states": 0.58, "harmonic_mean": 0.13}}}, "notes_on_the_results": {"notes_with_values_in_HSE06_unless_they_name_another_method": ["In the search for starts Os_Ga(-1) had another spin within 0.1 eV, so its spin is undecided.", "In r²SCAN the level lies outside the gap, so one of the two charges would give up its carrier to a band.", "In this host bonds that should be equal can come out slightly unequal. "]}, "run_times": ["HSE06 relaxation and search for lower electronic states in our DFT code, 3 runs (216 atoms): 41 to 100 s each on one H100.", "HSE06 in our DFT code: both charges' relaxations, the points of both curves, and the searches for lower electronic states (216 atoms): 581 s on one H100.", "HSE06 relaxation of the perfect supercell, and band edges in the primitive cell, in our DFT code (216 atoms): 11 s on one H200.", "HSE06 electron–phonon couplings with the band edges in our DFT code (216 atoms): 301 s on one H100.", "DD-r²SCAN in our DFT code: both charges' relaxations, the points of both curves, and the searches for lower electronic states (216 atoms): 976 s on one H100.", "DD-r²SCAN relaxation of the perfect supercell, and band edges in the primitive cell, in our DFT code (216 atoms): 33 s on one H100.", "HISS in our DFT code: both charges' relaxations, the points of both curves, and the searches for lower electronic states (216 atoms): 661 s on one H100.", "HISS relaxation of the perfect supercell, and band edges in the primitive cell, in our DFT code (216 atoms): 22 s on one H200.", "r²SCAN in our DFT code: both charges' relaxations, the points of both curves, and the searches for lower electronic states (216 atoms): 6,837 s on 32 vCPUs (AMD EPYC 9755).", "r²SCAN relaxation of the perfect supercell, and band edges in the primitive cell, in our DFT code (216 atoms): 182 s on 32 vCPUs (Intel Xeon)."]}